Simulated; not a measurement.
{"material": "amorphous SiO₂/largely crystalline HfO₂ with an oxide layer of 50% Be and 50% Ge", "family": "dipole layers between amorphous silica and largely crystalline hafnia", "design": {"dopant": "Be", "codopant": "Ge", "share": 50}, "added_cations_1e14_per_cm2": {"Be": 3.63, "Ge": 3.63}, "method": "Learned potentials made this structure. NEP89 quenched the two films, and PET-MAD relaxed them, and then, with every mass set to 25 u, melted the middle of the stack at 5000 K, held it at 3200 K for 4.5 ps, cooled it to 1400 K in 9 ps and then to 100 K, and relaxed it. r²SCAN at 500 eV (PAW, Γ point, dipole correction) then relaxed it for up to 12 steps, towards 0.12 eV/Å. Atoms tagged 0 stayed where the potentials put them, and those tagged 2 moved as one body. The undoped stacks' and crystalline oxides' values were calculated beforehand in the DFT code, with the same PAW files. A threshold shift is the vacuum step of a blank, which is the same stack with a layer of HfO₂, less this stack's.", "check_against_measurements": "This method missed its check: for six elements, differences between mean shifts were 0.32 V off, where 0.25 was allowed and predicting no change gives 0.44. That supports a large change's direction, and not its size. The other quantities are unchecked. No measured shift was compared for Be. No measured shift was compared for Ge.", "limits": "There is no silicon channel, gate metal or fixed charge, and the layer was put at the interface by hand. The potentials have no explicit long-range electrostatics. PET-MAD's energies favour large dipoles more than r²SCAN's do, so it probably exaggerates differences between layers. The slab's free faces can set its gap. The melt's height is fixed by an assumed volume for each oxide, which the added thickness mostly repeats.", "note": "This is one small glass. Its step scatters from glass to glass by 0.6 to 1.2 V, depending on the layer, so only the mean of many is a prediction. A state's shares are as the DFT code divides it among the atoms, and another division would give other shares.", "zero_of_the_shifts": "The blank only adds HfO₂ to HfO₂, which should shift nothing, yet its vacuum step lies 0.26 ± 0.05 V from that of the stack with no layer, for an unknown cause. So the zero of these shifts is unsure by about that much, and those from the blank were mostly more negative than the measured ones.", "threshold_shift_of_all_cells_V": {"mean": 0.158, "standard_error": 0.072, "cells": 126, "mean_from_the_stack_with_no_layer": 0.423}, "r2SCAN": {"vacuum_step_hafnia_less_silica_eV": -1.799, "slab_gap_eV": 3.933, "highest_filled_state_shares": {"O": 0.95, "Si": 0.03, "Hf": 0.0, "Ge": 0.0, "Be": 0.02}, "lowest_empty_state_shares": {"O": 0.45, "Si": 0.01, "Hf": 0.51, "Ge": 0.04, "Be": 0.0}, "threshold_shift_V": 1.065, "largest_force_left_eV_per_angstrom": 0.096, "dopants": {"Be": {"effective_coordination_number": 2.79, "oxygen_bond_angstrom": 1.533, "share_of_its_oxygens_on_Si": 0.67, "share_of_its_oxygens_on_Hf": 0.33}, "Ge": {"effective_coordination_number": 4.0, "oxygen_bond_angstrom": 1.757, "share_of_its_oxygens_on_Si": 0.27, "share_of_its_oxygens_on_Hf": 0.53}}, "Si_O_Si_bridges": 42, "oxygens_on_one_Si": 12, "O_O_bonds": 0}, "structure_from_the_learned_potentials": {"cell_angstrom": [10.5, 10.5, 28.0], "elements": "O O Si O O O O O O O Si O O O Si Si O O Si Si O O Si Si O O Si O Si Si O Si Si Si Si Si O Si Si O Si O Si O O O O O Si O O O O O O Si O O O O O O O Si O O Si O O O O O O Hf Hf Hf O O O Hf O O O O O Hf O O O Hf Hf Hf O O O Hf O O O O O Hf O O O O O O O Hf O O O O Hf O Hf O O Hf Hf O O O Hf O O O O O Hf O Hf Hf Hf Hf O Hf O O O Hf O Hf O O O O O Ge Be O O O Ge Be Be Be Ge O Ge O O O", "tags": "10100010110100101111011010000011100011111111101011110000100000100001011122112221211122111112122221211212212122121111121221112222222111121112222111111111111111111111", "positions_angstrom": [[8.611, 8.687, 9.934], [10.096, 2.97, 5.949], [1.033, 9.354, 10.956], [10.276, 7.886, 8.072], [8.275, 9.634, 7.428], [0.673, 5.413, 7.19], [6.496, 1.72, 10.28], [6.567, 9.819, 5.284], [1.399, 6.118, 9.522], [4.578, 2.302, 14.607], [7.968, 6.648, 6.298], [6.299, 6.203, 13.532], [10.433, 0.871, 7.493], [6.603, 4.826, 8.29], [7.466, 6.313, 12.34], [10.237, 1.318, 5.938], [9.69, 7.394, 19.293], [9.188, 1.664, 9.952], [7.951, 2.302, 10.78], [1.825, 6.479, 11.047], [8.426, 7.992, 5.442], [3.95, 1.585, 10.884], [6.242, 9.84, 12.695], [3.906, 7.888, 7.848], [2.651, 9.697, 11.349], [9.047, 0.356, 5.314], [1.273, 0.52, 8.324], [5.052, 3.951, 6.468], [8.095, 9.594, 5.816], [8.754, 8.41, 8.38], [5.235, 3.993, 10.411], [3.878, 8.578, 10.9], [4.993, 2.399, 10.034], [2.573, 0.771, 5.784], [4.541, 2.48, 6.919], [5.128, 10.182, 5.949], [2.466, 3.204, 15.318], [6.096, 1.902, 14.209], [8.764, 9.047, 11.49], [0.879, 7.796, 11.267], [6.598, 4.767, 9.936], [6.779, 6.131, 10.857], [4.128, 3.463, 15.653], [3.346, 7.099, 11.226], [1.612, 5.379, 12.148], [2.347, 10.496, 7.22], [5.121, 9.078, 11.789], [4.578, 6.407, 7.699], [10.378, 2.749, 9.538], [0.225, 3.6, 10.814], [7.853, 3.878, 10.394], [4.747, 4.832, 15.086], [7.896, 7.128, 7.867], [5.435, 1.147, 6.631], [3.135, 2.264, 6.123], [9.962, 4.317, 6.911], [6.562, 8.926, 14.019], [4.354, 2.448, 8.525], [2.32, 7.533, 7.609], [6.473, 6.124, 5.94], [8.878, 5.3, 6.188], [1.109, 0.936, 5.104], [4.127, 8.614, 9.307], [0.96, 6.769, 8.084], [9.624, 3.639, 8.358], [4.681, 8.892, 6.834], [5.628, 5.337, 7.091], [1.296, 1.941, 9.145], [3.78, 10.468, 5.025], [10.184, 9.841, 11.737], [6.7, 3.429, 13.854], [1.044, 9.848, 9.424], [5.576, 5.717, 20.965], [6.831, 2.215, 22.546], [8.591, 3.862, 17.308], [8.328, 7.124, 17.583], [8.299, 5.719, 21.151], [5.577, 2.216, 20.964], [5.539, 0.466, 22.921], [5.583, 7.563, 15.363], [5.537, 7.472, 22.92], [2.667, 1.018, 13.162], [0.707, 1.043, 14.88], [1.696, 5.86, 15.907], [0.284, 3.968, 22.912], [9.415, 7.467, 21.439], [7.313, 2.408, 17.755], [7.773, 7.326, 15.647], [3.576, 9.08, 17.764], [5.553, 2.26, 18.734], [0.628, 4.29, 15.417], [6.833, 9.214, 22.546], [3.23, 0.652, 16.111], [3.051, 2.218, 21.16], [5.58, 9.212, 20.962], [9.414, 3.967, 21.438], [0.285, 0.467, 22.913], [3.748, 8.079, 15.041], [8.301, 9.216, 21.152], [9.791, 5.68, 17.276], [8.82, 9.096, 17.657], [4.163, 7.47, 21.45], [6.142, 9.089, 16.744], [7.981, 7.465, 22.969], [2.726, 3.967, 22.972], [1.649, 7.242, 18.424], [5.538, 3.97, 22.921], [0.883, 9.166, 16.687], [7.978, 3.967, 22.964], [1.576, 9.216, 22.546], [9.715, 0.498, 19.408], [0.284, 7.467, 22.913], [6.92, 1.208, 15.376], [8.904, 3.962, 15.258], [0.618, 5.646, 18.888], [9.009, 9.662, 14.929], [2.69, 7.453, 16.637], [0.327, 5.711, 20.956], [1.505, 0.533, 18.522], [1.577, 5.715, 22.545], [6.833, 5.717, 22.546], [4.356, 7.411, 19.452], [7.181, 5.26, 17.729], [8.554, 5.19, 12.7], [9.414, 0.468, 21.44], [3.049, 9.22, 21.16], [2.725, 0.468, 22.975], [3.05, 5.719, 21.159], [0.324, 2.215, 20.958], [7.98, 0.466, 22.968], [4.165, 0.468, 21.451], [9.462, 3.814, 19.234], [0.444, 2.325, 18.853], [7.618, 0.262, 16.99], [5.469, 9.03, 18.712], [4.166, 3.97, 21.449], [4.15, 0.732, 19.064], [0.042, 9.283, 18.741], [6.809, 7.491, 18.88], [0.326, 9.212, 20.958], [8.297, 2.216, 21.152], [1.578, 2.217, 22.544], [2.723, 7.467, 22.973], [5.466, 5.866, 18.799], [4.546, 2.956, 17.109], [4.607, 6.638, 17.038], [0.092, 3.726, 13.503], [9.521, 0.934, 16.898], [8.364, 7.705, 12.376], [2.409, 1.4, 14.759], [0.679, 4.197, 12.08], [0.163, 3.209, 17.004], [5.782, 0.835, 13.041], [6.562, 0.278, 18.71], [10.354, 10.337, 15.787], [3.198, 0.765, 11.821], [8.021, 8.549, 14.696], [5.888, 4.781, 14.066], [3.022, 0.21, 17.765], [8.385, 2.263, 12.388], [8.713, 3.631, 13.469], [7.601, 10.078, 11.869], [4.802, 4.032, 19.371], [1.629, 3.924, 19.064]]}, "structure_after_r2SCAN": {"cell_angstrom": [10.5, 10.5, 28.0], "elements": "O O Si O O O O O O O Si O O O Si Si O O Si Si O O Si Si O O Si O Si Si O Si Si Si Si Si O Si Si O Si O Si O O O O O Si O O O O O O Si O O O O O O O Si O O Si O O O O O O Hf Hf Hf O O O Hf O O O O O Hf O O O Hf Hf Hf O O O Hf O O O O O Hf O O O O O O O Hf O O O O Hf O Hf O O Hf Hf O O O Hf O O O O O Hf O Hf Hf Hf Hf O Hf O O O Hf O Hf O O O O O Ge Be O O O Ge Be Be Be Ge O Ge O O O", "tags": "10100010110100101111011010000011100011111111101011110000100000100001011122112221211122111112122221211212212122121111121221112222222111121112222111111111111111111111", "positions_angstrom": [[8.553, 8.718, 9.928], [10.096, 2.97, 5.949], [0.918, 9.393, 10.948], [10.276, 7.886, 8.072], [8.275, 9.634, 7.428], [0.673, 5.413, 7.19], [6.435, 1.787, 10.233], [6.567, 9.819, 5.284], [1.371, 6.158, 9.543], [4.196, 2.492, 14.404], [7.968, 6.648, 6.298], [5.944, 6.435, 13.354], [10.433, 0.871, 7.493], [6.603, 4.826, 8.29], [7.171, 6.504, 12.245], [10.237, 1.318, 5.938], [9.234, 7.718, 19.054], [9.127, 1.719, 9.985], [7.867, 2.376, 10.761], [1.75, 6.538, 11.073], [8.426, 7.992, 5.442], [3.877, 1.642, 10.866], [6.082, 10.073, 12.548], [3.906, 7.888, 7.848], [2.533, 9.782, 11.344], [9.047, 0.356, 5.314], [1.273, 0.52, 8.324], [5.052, 3.951, 6.468], [8.095, 9.594, 5.816], [8.754, 8.41, 8.38], [5.166, 4.045, 10.405], [3.757, 8.672, 10.867], [4.932, 2.451, 10.033], [2.573, 0.771, 5.784], [4.541, 2.48, 6.919], [5.128, 10.182, 5.949], [2.026, 3.432, 15.117], [5.735, 2.151, 14.019], [8.618, 9.185, 11.465], [0.779, 7.841, 11.284], [6.521, 4.822, 9.918], [6.61, 6.251, 10.73], [3.696, 3.678, 15.403], [3.254, 7.2, 11.26], [1.526, 5.432, 12.166], [2.347, 10.496, 7.22], [5.03, 9.221, 11.663], [4.578, 6.407, 7.699], [10.354, 2.756, 9.554], [0.189, 3.632, 10.812], [7.788, 3.962, 10.406], [4.328, 5.042, 14.856], [7.896, 7.128, 7.867], [5.435, 1.147, 6.631], [3.135, 2.264, 6.123], [9.962, 4.317, 6.911], [6.295, 9.196, 13.906], [4.354, 2.448, 8.525], [2.32, 7.533, 7.609], [6.473, 6.124, 5.94], [8.878, 5.3, 6.188], [1.109, 0.936, 5.104], [4.049, 8.651, 9.287], [0.96, 6.769, 8.084], [9.624, 3.639, 8.358], [4.681, 8.892, 6.834], [5.628, 5.337, 7.091], [1.265, 1.923, 9.181], [3.78, 10.468, 5.025], [10.071, 9.908, 11.705], [6.315, 3.669, 13.628], [0.981, 9.842, 9.402], [4.978, 6.044, 20.76], [6.232, 2.542, 22.342], [8.085, 4.116, 17.153], [7.83, 7.333, 17.436], [7.701, 6.047, 20.947], [4.978, 2.543, 20.759], [4.94, 0.794, 22.716], [5.135, 7.936, 15.183], [4.939, 7.799, 22.716], [2.212, 1.331, 12.922], [0.244, 1.235, 14.662], [1.247, 6.137, 15.657], [-0.314, 4.295, 22.708], [8.817, 7.795, 21.234], [6.832, 2.648, 17.608], [7.3, 7.537, 15.526], [3.04, 9.376, 17.587], [5.004, 2.558, 18.549], [0.173, 4.547, 15.322], [6.234, 9.541, 22.342], [2.725, 0.916, 15.915], [2.453, 2.546, 20.956], [4.981, 9.54, 20.758], [8.815, 4.295, 21.234], [-0.314, 0.794, 22.709], [3.302, 8.405, 14.818], [7.702, 9.544, 20.948], [9.342, 5.911, 17.068], [8.162, 9.33, 17.484], [3.565, 7.798, 21.246], [5.61, 9.455, 16.549], [7.382, 7.793, 22.764], [2.127, 4.295, 22.768], [1.335, 7.335, 18.2], [4.939, 4.297, 22.717], [0.432, 9.337, 16.527], [7.38, 4.295, 22.76], [0.977, 9.544, 22.341], [9.064, 0.877, 19.178], [-0.315, 7.795, 22.709], [6.578, 1.484, 15.199], [8.459, 4.196, 15.128], [0.128, 5.961, 18.715], [8.95, 9.477, 14.425], [2.174, 7.752, 16.386], [-0.272, 6.039, 20.752], [0.935, 0.82, 18.318], [0.979, 6.043, 22.34], [6.234, 6.045, 22.341], [3.818, 7.703, 19.254], [6.688, 5.506, 17.612], [8.264, 5.406, 12.643], [8.816, 0.796, 21.236], [2.45, 9.547, 20.956], [2.126, 0.796, 22.771], [2.451, 6.046, 20.954], [-0.275, 2.543, 20.754], [7.382, 0.794, 22.763], [3.566, 0.796, 21.247], [8.962, 4.125, 19.056], [0.001, 2.668, 18.704], [7.081, 0.554, 16.887], [4.925, 9.297, 18.514], [3.567, 4.297, 21.244], [3.534, 1.112, 18.864], [-0.616, 9.724, 18.47], [6.268, 7.77, 18.676], [-0.273, 9.54, 20.754], [7.698, 2.544, 20.947], [0.979, 2.544, 22.34], [2.125, 7.795, 22.769], [4.913, 6.157, 18.58], [4.096, 3.214, 16.883], [4.158, 6.966, 16.814], [-0.244, 3.956, 13.436], [9.072, 0.885, 16.621], [8.063, 7.895, 12.363], [1.922, 1.645, 14.534], [0.541, 4.291, 12.074], [-0.377, 3.357, 16.847], [5.537, 1.041, 12.871], [5.958, 0.573, 18.578], [9.939, 10.41, 15.444], [2.978, 0.901, 11.734], [7.725, 8.599, 14.431], [5.486, 5.025, 13.86], [2.466, 0.495, 17.565], [8.168, 2.374, 12.397], [8.377, 3.83, 13.361], [7.477, 10.276, 11.764], [4.22, 4.338, 19.161], [1.154, 4.239, 18.881]]}, "run_times": ["melt and quench of 2 cells with the learned potential PET-MAD, 64 runs (164 atoms): 3,076 to 6,267 s each on 4 vCPUs (AMD EPYC).", "r²SCAN relaxation, 128 runs (164 atoms): 103 to 547 s each on 16 vCPUs (AMD EPYC, Intel Xeon).", "HSE06 single point, 4 runs (164 atoms): 415 to 1,285 s each on 16 vCPUs (AMD EPYC, Intel Xeon)."]}